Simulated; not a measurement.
{"material": "amorphous SiO₂/largely crystalline HfO₂ with an oxide layer of 75% Rb and 25% Ta", "family": "dipole layers between amorphous silica and largely crystalline hafnia", "design": {"dopant": "Ta", "codopant": "Rb", "share": 75}, "added_cations_1e14_per_cm2": {"Rb": 5.44, "Ta": 1.81}, "method": "Learned potentials made this structure. NEP89 quenched the two films, and PET-MAD relaxed them, and then, with every mass set to 25 u, melted the middle of the stack at 5000 K, held it at 3200 K for 4.5 ps, cooled it to 1400 K in 9 ps and then to 100 K, and relaxed it. r²SCAN at 500 eV (PAW, Γ point, dipole correction) then relaxed it for up to 12 steps, towards 0.12 eV/Å. Atoms tagged 0 stayed where the potentials put them, and those tagged 2 moved as one body. The undoped stacks' and crystalline oxides' values were calculated beforehand in the DFT code, with the same PAW files. A threshold shift is the vacuum step of a blank, which is the same stack with a layer of HfO₂, less this stack's.", "check_against_measurements": "This method missed its check: for six elements, differences between mean shifts were 0.32 V off, where 0.25 was allowed and predicting no change gives 0.44. That supports a large change's direction, and not its size. The other quantities are unchecked. No measured shift was compared for Rb.", "limits": "There is no silicon channel, gate metal or fixed charge, and the layer was put at the interface by hand. The potentials have no explicit long-range electrostatics. PET-MAD's energies favour large dipoles more than r²SCAN's do, so it probably exaggerates differences between layers. The slab's free faces can set its gap. The melt's height is fixed by an assumed volume for each oxide, which the added thickness mostly repeats.", "note": "This is one small glass. Its step scatters from glass to glass by 0.6 to 1.2 V, depending on the layer, so only the mean of many is a prediction. A state's shares are as the DFT code divides it among the atoms, and another division would give other shares.", "zero_of_the_shifts": "The blank only adds HfO₂ to HfO₂, which should shift nothing, yet its vacuum step lies 0.26 ± 0.05 V from that of the stack with no layer, for an unknown cause. So the zero of these shifts is unsure by about that much, and those from the blank were mostly more negative than the measured ones.", "threshold_shift_of_all_cells_V": {"mean": -1.514, "standard_error": 0.102, "cells": 122, "mean_from_the_stack_with_no_layer": -1.242}, "r2SCAN": {"vacuum_step_hafnia_less_silica_eV": -0.381, "slab_gap_eV": 4.288, "highest_filled_state_shares": {"O": 0.92, "Si": 0.0, "Hf": 0.04, "Rb": 0.02, "Ta": 0.01}, "lowest_empty_state_shares": {"O": 0.48, "Si": 0.02, "Hf": 0.26, "Rb": 0.03, "Ta": 0.21}, "threshold_shift_V": -1.279, "largest_force_left_eV_per_angstrom": 0.086, "dopants": {"Rb": {"effective_coordination_number": 6.16, "oxygen_bond_angstrom": 3.001, "share_of_its_oxygens_on_Si": 0.62, "share_of_its_oxygens_on_Hf": 0.41}, "Ta": {"effective_coordination_number": 4.67, "oxygen_bond_angstrom": 1.914, "share_of_its_oxygens_on_Si": 0.1, "share_of_its_oxygens_on_Hf": 0.8}}, "Si_O_Si_bridges": 46, "oxygens_on_one_Si": 5, "O_O_bonds": 0}, "structure_from_the_learned_potentials": {"cell_angstrom": [10.5, 10.5, 29.0], "elements": "O O O O O O Si O O O O Si O Si O O O O O O Si Si O O O Si O O Si Si O O Si O O O Si Si O O O Si O Si O Si O O O O O Si Si Si O O Si Si O Si O Si O Si O O O Si O O O Si O Hf Hf O O Hf O Hf Hf O O Hf O O Hf O O O O O Hf Hf Hf O O O O O O Hf O Hf O O O Hf O Hf O Hf Hf Hf O O Hf O O O O O O Hf O O O O O O O O Hf O O O Hf Hf O O Hf Hf O O O Rb O Rb Rb Rb Ta Rb O O Rb Ta O O O O", "tags": "0111001010010010101010111001010000101100101101000110011100100100110111011222112211222222211111112221222212221112211111212111122211211221212221111111111111111111", "positions_angstrom": [[5.513, 0.102, 5.324], [9.714, 0.744, 9.679], [10.283, 6.45, 11.865], [6.09, 7.097, 10.231], [1.048, 9.253, 6.088], [4.401, 6.578, 8.213], [4.3, 3.108, 9.462], [0.268, 1.223, 5.283], [5.892, 1.446, 12.139], [9.171, 1.807, 7.27], [7.974, 6.078, 5.155], [4.438, 2.286, 11.934], [6.774, 4.021, 6.134], [9.333, 6.546, 7.897], [6.232, 9.278, 11.879], [2.059, 8.61, 8.402], [9.717, 8.93, 10.868], [5.366, 3.629, 8.215], [9.251, 6.667, 9.506], [2.837, 3.448, 8.775], [5.077, 7.711, 9.148], [8.251, 4.642, 5.934], [4.658, 3.775, 10.969], [7.952, 7.235, 11.843], [3.143, 1.217, 12.421], [6.03, 10.327, 8.339], [4.247, 4.987, 6.171], [6.572, 0.288, 9.771], [10.263, 1.562, 8.422], [2.453, 8.711, 9.954], [8.074, 7.434, 7.342], [4.642, 2.486, 5.916], [9.298, 1.867, 5.649], [9.106, 3.44, 5.212], [0.424, 0.541, 12.045], [2.879, 0.58, 5.824], [6.676, 0.242, 11.385], [1.382, 6.122, 11.606], [4.71, 0.629, 7.798], [7.489, 8.835, 5.228], [4.222, 1.66, 10.212], [4.408, 0.924, 6.208], [1.371, 5.013, 10.367], [1.907, 0.951, 11.412], [7.22, 0.104, 7.285], [4.181, 3.491, 15.048], [5.75, 8.758, 8.101], [9.016, 5.047, 7.323], [2.831, 7.26, 6.267], [1.584, 2.448, 10.883], [2.099, 10.204, 10.417], [1.318, 0.357, 6.204], [1.547, 7.996, 6.994], [1.503, 3.557, 9.709], [4.414, 3.08, 13.481], [1.986, 5.744, 12.988], [7.268, 7.373, 5.909], [4.265, 6.544, 6.591], [5.573, 6.949, 12.95], [5.257, 3.793, 6.602], [1.049, 0.831, 7.741], [6.356, 7.628, 11.804], [5.643, 7.14, 5.948], [7.098, 10.354, 5.673], [8.254, 0.465, 11.804], [4.055, 8.574, 10.046], [0.276, 7.023, 7.277], [9.672, 0.028, 11.135], [2.754, 3.072, 15.761], [0.194, 3.086, 8.87], [8.124, 0.929, 5.011], [9.306, 7.37, 10.994], [0.305, 4.24, 18.252], [0.462, 1.839, 23.558], [0.463, 7.094, 23.556], [5.715, 2.992, 23.98], [9.572, 9.0, 16.632], [5.878, 3.048, 17.978], [9.217, 8.243, 23.981], [9.214, 9.678, 22.452], [0.471, 0.786, 19.938], [5.174, 5.088, 18.014], [2.208, 8.241, 23.982], [7.462, 7.095, 23.561], [7.462, 0.589, 21.972], [3.962, 0.589, 21.97], [2.213, 4.428, 22.459], [5.713, 8.243, 23.989], [9.213, 5.801, 23.93], [5.669, 4.458, 20.384], [5.832, 1.803, 19.7], [5.392, 7.546, 16.869], [5.555, 8.55, 18.718], [2.257, 8.759, 18.107], [7.498, 0.662, 19.658], [7.589, 4.214, 18.338], [7.466, 3.316, 22.165], [3.963, 5.84, 21.974], [0.466, 5.832, 21.977], [0.42, 1.811, 17.211], [0.464, 3.306, 22.167], [3.962, 7.091, 23.561], [5.71, 0.551, 23.926], [2.212, 9.676, 22.451], [2.0, 1.983, 19.574], [0.463, 8.556, 22.158], [2.216, 5.799, 23.931], [5.714, 4.432, 22.455], [0.762, 7.457, 18.896], [3.916, 0.839, 19.768], [7.476, 1.699, 17.708], [5.712, 9.68, 22.457], [9.217, 4.43, 22.458], [7.423, 5.544, 19.843], [5.981, 6.992, 19.848], [9.235, 4.693, 20.427], [2.114, 3.111, 17.73], [5.619, 9.891, 20.318], [2.211, 2.988, 23.988], [9.236, 9.783, 20.31], [3.963, 3.314, 22.17], [2.559, 7.387, 16.558], [2.208, 4.886, 20.361], [4.068, 5.592, 19.786], [3.945, 2.376, 18.242], [9.212, 0.549, 23.925], [3.964, 8.563, 22.172], [0.462, 0.582, 21.973], [5.452, 2.995, 15.963], [8.797, 6.761, 18.984], [7.462, 5.842, 21.977], [9.254, 1.777, 19.581], [9.37, 8.599, 18.605], [9.213, 2.991, 23.984], [5.711, 5.801, 23.929], [3.991, 9.934, 18.279], [7.463, 1.845, 23.554], [0.393, 5.626, 19.718], [7.462, 8.563, 22.17], [2.212, 0.546, 23.923], [3.962, 1.841, 23.555], [9.15, 3.068, 17.622], [2.274, 9.955, 20.292], [3.663, 7.383, 18.919], [0.516, 9.967, 18.424], [3.359, 8.265, 13.753], [1.87, 7.547, 10.898], [7.393, 4.435, 10.216], [7.407, 1.267, 14.772], [0.653, 2.99, 13.841], [4.024, 6.221, 16.821], [7.049, 5.64, 14.828], [4.226, 5.173, 15.258], [9.046, 3.654, 15.84], [0.352, 6.13, 15.458], [0.23, 0.034, 16.314], [1.933, 9.825, 16.263], [2.779, 5.04, 17.896], [10.128, 0.593, 14.735], [7.421, 9.432, 18.463]]}, "structure_after_r2SCAN": {"cell_angstrom": [10.5, 10.5, 29.0], "elements": "O O O O O O Si O O O O Si O Si O O O O O O Si Si O O O Si O O Si Si O O Si O O O Si Si O O O Si O Si O Si O O O O O Si Si Si O O Si Si O Si O Si O Si O O O Si O O O Si O Hf Hf O O Hf O Hf Hf O O Hf O O Hf O O O O O Hf Hf Hf O O O O O O Hf O Hf O O O Hf O Hf O Hf Hf Hf O O Hf O O O O O O Hf O O O O O O O O Hf O O O Hf Hf O O Hf Hf O O O Rb O Rb Rb Rb Ta Rb O O Rb Ta O O O O", "tags": "0111001010010010101010111001010000101100101101000110011100100100110111011222112211222222211111112221222212221112211111212111122211211221212221111111111111111111", "positions_angstrom": [[5.513, 0.102, 5.324], [9.687, 0.745, 9.661], [10.338, 6.444, 11.866], [6.153, 7.08, 10.196], [1.048, 9.253, 6.088], [4.401, 6.578, 8.213], [4.309, 3.105, 9.431], [0.268, 1.223, 5.283], [5.974, 1.392, 12.056], [9.171, 1.807, 7.27], [7.974, 6.078, 5.155], [4.517, 2.22, 11.842], [6.774, 4.021, 6.134], [9.333, 6.546, 7.897], [6.196, 9.221, 11.883], [2.059, 8.61, 8.402], [9.856, 8.894, 10.753], [5.366, 3.629, 8.215], [9.277, 6.622, 9.502], [2.837, 3.448, 8.775], [5.108, 7.695, 9.146], [8.251, 4.642, 5.934], [4.698, 3.744, 10.912], [8.035, 7.321, 11.808], [3.213, 1.167, 12.349], [6.03, 10.327, 8.339], [4.247, 4.987, 6.171], [6.623, 0.219, 9.761], [10.263, 1.562, 8.422], [2.489, 8.695, 9.938], [8.074, 7.434, 7.342], [4.642, 2.486, 5.916], [9.298, 1.867, 5.649], [9.106, 3.44, 5.212], [0.476, 0.502, 11.972], [2.879, 0.58, 5.824], [6.725, 0.149, 11.367], [1.431, 6.109, 11.573], [4.71, 0.629, 7.798], [7.489, 8.835, 5.228], [4.269, 1.636, 10.142], [4.408, 0.924, 6.208], [1.36, 5.003, 10.341], [1.956, 0.926, 11.37], [7.22, 0.104, 7.285], [4.428, 3.418, 14.878], [5.75, 8.758, 8.101], [9.016, 5.047, 7.323], [2.831, 7.26, 6.267], [1.626, 2.428, 10.858], [2.158, 10.198, 10.36], [1.318, 0.357, 6.204], [1.547, 7.996, 6.994], [1.506, 3.545, 9.701], [4.543, 3.005, 13.328], [2.096, 5.721, 12.919], [7.268, 7.373, 5.909], [4.265, 6.544, 6.591], [5.691, 6.82, 12.905], [5.257, 3.793, 6.602], [1.049, 0.831, 7.741], [6.421, 7.581, 11.781], [5.643, 7.14, 5.948], [7.098, 10.354, 5.673], [8.304, 0.296, 11.796], [4.085, 8.537, 10.056], [0.276, 7.023, 7.277], [9.73, -0.026, 11.088], [3.021, 2.977, 15.591], [0.189, 3.08, 8.877], [8.124, 0.929, 5.011], [9.388, 7.364, 10.966], [0.607, 4.205, 17.859], [0.793, 1.693, 23.132], [0.794, 6.948, 23.13], [6.046, 2.846, 23.553], [9.927, 8.903, 16.217], [6.199, 3.028, 17.746], [9.547, 8.098, 23.555], [9.544, 9.533, 22.026], [0.76, 0.699, 19.534], [5.498, 5.081, 17.609], [2.538, 8.095, 23.556], [7.793, 6.949, 23.135], [7.793, 0.444, 21.545], [4.293, 0.444, 21.543], [2.544, 4.282, 22.033], [6.044, 8.097, 23.562], [9.544, 5.655, 23.503], [6.01, 4.332, 19.912], [6.164, 1.689, 19.38], [5.707, 7.523, 16.461], [5.886, 8.477, 18.312], [2.59, 8.733, 17.774], [7.822, 0.551, 19.28], [7.919, 4.19, 17.915], [7.797, 3.17, 21.738], [4.294, 5.695, 21.548], [0.797, 5.686, 21.55], [0.732, 1.734, 16.987], [0.795, 3.161, 21.741], [4.293, 6.946, 23.134], [6.041, 0.406, 23.5], [2.542, 9.531, 22.025], [2.321, 1.866, 19.284], [0.794, 8.41, 21.732], [2.546, 5.653, 23.504], [6.045, 4.286, 22.029], [1.084, 7.395, 18.534], [4.25, 0.764, 19.399], [7.792, 1.647, 17.399], [6.043, 9.534, 22.031], [9.547, 4.284, 22.032], [7.759, 5.495, 19.43], [6.299, 6.916, 19.453], [9.562, 4.619, 20.007], [2.412, 3.1, 17.523], [5.962, 9.778, 19.915], [2.542, 2.843, 23.561], [9.553, 9.659, 19.894], [4.294, 3.169, 21.744], [2.851, 7.384, 16.201], [2.527, 4.729, 19.932], [4.396, 5.52, 19.365], [4.262, 2.423, 18.042], [9.542, 0.403, 23.499], [4.294, 8.417, 21.746], [0.793, 0.437, 21.547], [5.731, 2.928, 15.734], [9.123, 6.659, 18.503], [7.792, 5.696, 21.551], [9.554, 1.696, 19.279], [9.684, 8.501, 18.18], [9.544, 2.845, 23.558], [6.042, 5.655, 23.503], [4.342, 9.897, 17.873], [7.794, 1.7, 23.128], [0.726, 5.563, 19.339], [7.793, 8.418, 21.744], [2.542, 0.401, 23.497], [4.293, 1.696, 23.129], [9.459, 2.999, 17.264], [2.601, 9.809, 19.847], [3.995, 7.34, 18.532], [0.811, 9.877, 18.025], [3.515, 8.377, 13.542], [1.896, 7.533, 10.867], [7.392, 4.402, 10.321], [7.548, 0.965, 14.68], [0.931, 3.062, 13.702], [4.312, 6.215, 16.454], [7.357, 5.574, 14.804], [4.465, 5.086, 14.963], [9.348, 3.588, 15.496], [0.546, 6.183, 15.283], [0.559, -0.009, 15.993], [2.273, 9.836, 15.873], [3.097, 5.042, 17.557], [10.345, 0.652, 14.503], [7.748, 9.351, 18.031]]}, "run_times": ["melt and quench of 2 cells with the learned potential PET-MAD, 64 runs (160 atoms): 2,483 to 6,581 s each on 4 vCPUs (AMD EPYC, Intel Xeon).", "r²SCAN relaxation, 122 runs (160 atoms): 119 to 1,539 s each on 16 vCPUs (AMD EPYC, Intel Xeon).", "HSE06 single point, 3 runs (160 atoms): 380 to 467 s each on 16 vCPUs (AMD EPYC)."]}